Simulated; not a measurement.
{"series": "A free film of a compound in the phase polar orthorhombic (Pca2₁) with (111) faces, 5 layers of cations thick, at its crystal's own lattice, with 4 × (O added as a peroxide) on each face of the cell", "what_changes": "the compound", "about": "These values are gathered from the members' own records, and the series may have further members that aren't given here. A pair of members is compared in the methods that have both. The methods disagree on it if two put it in opposite orders, each by more than any stated margin, and it's otherwise too close to tell if one is within that margin. Signs are counted likewise. A percentage is null where the mean size is within the margin. Agreement between methods doesn't show that they're right.", "quantities": [{"quantity": "the film's energy over the compound's usual crystal, against free O2 at 0 K, in meV per cation", "methods_and_checks": ["Single points, in VASP unless another code is named, on r²SCAN+rVV10 structures that the learned potential PET-MAD searched, at 0 K with static nuclei. One-shot HSE06 is HSE06's energy and levels on r²SCAN+rVV10's orbitals, without self-consistency. It hasn't been checked against measurements. A search with twice the effort, from another seed, found a lower form, by over 0.02 J/m², in 3 of 34 films with an ending or moved ions that keep their phase. The largest gain was 0.09 J/m², or 8% of their mean surface energy. The records give the forms so found, but a film with no such start may have missed as much."], "members": [{"member": "HfO2", "note": "Its faces have over 11 μC/cm² of uncancelled charge. The relaxation of the film didn't fully settle, and a force of 0.02 eV/Å is left. The gap of the film is closed in r²SCAN+rVV10, so electrons may have moved between its faces or into empty states. Its k-mesh is then too coarse, so its energies and the vacuum's step are unsure, and no band edge is given. A triplet of the film lies 0.65 eV lower in r²SCAN+rVV10. The values are those without spin.", "r²SCAN+rVV10": 720.4, "r²SCAN": 706.3, "PBEsol": 606.1, "LDA": 543.8}, {"member": "ZrO2", "note": "Its faces have over 11 μC/cm² of uncancelled charge. A triplet of the film was tried, and didn't converge.", "r²SCAN+rVV10": 656.9, "r²SCAN": 644.5, "PBEsol": 557.6, "LDA": 489.3, "one-shot HSE06": 680.0}, {"member": "Hf0.5Zr0.5O2", "note": "Its faces have over 11 μC/cm² of uncancelled charge.", "r²SCAN+rVV10": 685.2, "r²SCAN": 672.1, "PBEsol": 580.4, "LDA": 506.4, "one-shot HSE06": 707.1}], "agreement": {"margin": 3.0, "all methods": {"on_each_member's_sign": {"agree": 3, "disagree": 0}, "on_each_pair's_order": {"agree": 3, "disagree": 0}}, "r²SCAN against r²SCAN+rVV10": {"on_each_member's_sign": {"agree": 3, "disagree": 0}, "on_each_pair's_order": {"agree": 3, "disagree": 0}, "mean_difference": -13.2, "mean_absolute_difference_as_percent_of_the_mean_size": 1.9, "mean_absolute_difference_in_changes_between_members_as_percent_of_their_mean_size": 2.7}, "PBEsol against r²SCAN+rVV10": {"on_each_member's_sign": {"agree": 3, "disagree": 0}, "on_each_pair's_order": {"agree": 3, "disagree": 0}, "mean_difference": -106.0, "mean_absolute_difference_as_percent_of_the_mean_size": 15.4, "mean_absolute_difference_in_changes_between_members_as_percent_of_their_mean_size": 23.6}, "LDA against r²SCAN+rVV10": {"on_each_member's_sign": {"agree": 3, "disagree": 0}, "on_each_pair's_order": {"agree": 3, "disagree": 0}, "mean_difference": -174.0, "mean_absolute_difference_as_percent_of_the_mean_size": 25.4, "mean_absolute_difference_in_changes_between_members_as_percent_of_their_mean_size": 17.6}, "one-shot HSE06 against r²SCAN+rVV10": {"on_each_member's_sign": {"agree": 2, "disagree": 0}, "on_each_pair's_order": {"agree": 1, "disagree": 0}, "mean_difference": 22.5, "mean_absolute_difference_as_percent_of_the_mean_size": 3.4, "mean_absolute_difference_in_changes_between_members_as_percent_of_their_mean_size": 4.2}}}, {"quantity": "the film's gap, in eV", "methods_and_checks": ["Single points, in VASP unless another code is named, on r²SCAN+rVV10 structures that the learned potential PET-MAD searched, at 0 K with static nuclei. One-shot HSE06 is HSE06's energy and levels on r²SCAN+rVV10's orbitals, without self-consistency. The crystals' ionisation energies in HSE06, one-shot or self-consistent, against 9 from photoemission on oxides and GaN: 7% off on average (our mark is 10%), and 3 are too large in size; the changes between them are 71% off (mark 50%), and 24 of 27 go the right way. This missed our marks. A search with twice the effort, from another seed, found a lower form, by over 0.02 J/m², in 3 of 34 films with an ending or moved ions that keep their phase. The largest gain was 0.09 J/m², or 8% of their mean surface energy. The records give the forms so found, but a film with no such start may have missed as much. One-shot gaps are wider than self-consistent ones by 10% in TiO2, 32% in CeO2, and within 5% of them in our other compounds that had both."], "members": [{"member": "HfO2", "note": "Its faces have over 11 μC/cm² of uncancelled charge. The relaxation of the film didn't fully settle, and a force of 0.02 eV/Å is left. The gap of the film is closed in r²SCAN+rVV10, so electrons may have moved between its faces or into empty states. Its k-mesh is then too coarse, so its energies and the vacuum's step are unsure, and no band edge is given. A triplet of the film lies 0.65 eV lower in r²SCAN+rVV10. The values are those without spin."}, {"member": "ZrO2", "note": "Its faces have over 11 μC/cm² of uncancelled charge. A triplet of the film was tried, and didn't converge.", "r²SCAN+rVV10": 2.26, "one-shot HSE06": 3.68}, {"member": "Hf0.5Zr0.5O2", "note": "Its faces have over 11 μC/cm² of uncancelled charge.", "r²SCAN+rVV10": 2.42, "one-shot HSE06": 3.97}], "agreement": {"margin": 0.05, "one-shot HSE06 against r²SCAN+rVV10": {"on_each_member's_sign": {"agree": 2, "disagree": 0}, "on_each_pair's_order": {"agree": 1, "disagree": 0}, "mean_difference": 1.49, "mean_absolute_difference_as_percent_of_the_mean_size": 63.5, "mean_absolute_difference_in_changes_between_members_as_percent_of_their_mean_size": 81.2}}}, {"quantity": "the energy of the change from the bare film, against free O2 at 0 K, in eV for each (O added as a peroxide)", "methods_and_checks": ["Single points, in VASP unless another code is named, on r²SCAN+rVV10 structures that the learned potential PET-MAD searched, at 0 K with static nuclei. One-shot HSE06 is HSE06's energy and levels on r²SCAN+rVV10's orbitals, without self-consistency. It hasn't been checked against measurements. A search with twice the effort, from another seed, found a lower form, by over 0.02 J/m², in 3 of 34 films with an ending or moved ions that keep their phase. The largest gain was 0.09 J/m², or 8% of their mean surface energy. The records give the forms so found, but a film with no such start may have missed as much."], "members": [{"member": "HfO2", "note": "Its faces have over 11 μC/cm² of uncancelled charge. The relaxation of the film didn't fully settle, and a force of 0.02 eV/Å is left. The gap of the film is closed in r²SCAN+rVV10, so electrons may have moved between its faces or into empty states. Its k-mesh is then too coarse, so its energies and the vacuum's step are unsure, and no band edge is given. A triplet of the film lies 0.65 eV lower in r²SCAN+rVV10. The values are those without spin.", "r²SCAN+rVV10": 0.453, "r²SCAN": 0.559, "PBEsol": 0.369, "LDA": 0.069}, {"member": "ZrO2", "note": "Its faces have over 11 μC/cm² of uncancelled charge. A triplet of the film was tried, and didn't converge.", "r²SCAN+rVV10": 0.421, "r²SCAN": 0.524, "PBEsol": 0.341, "LDA": 0.028, "one-shot HSE06": 0.655}, {"member": "Hf0.5Zr0.5O2", "note": "Its faces have over 11 μC/cm² of uncancelled charge.", "r²SCAN+rVV10": 0.439, "r²SCAN": 0.543, "PBEsol": 0.357, "LDA": 0.031, "one-shot HSE06": 0.685}], "agreement": {"margin": 0.03, "all methods": {"on_each_member's_sign": {"agree": 2, "disagree": 0, "too_close_to_tell": 1}, "on_each_pair's_order": {"agree": 0, "disagree": 0, "too_close_to_tell": 3}}, "r²SCAN against r²SCAN+rVV10": {"on_each_member's_sign": {"agree": 3, "disagree": 0}, "on_each_pair's_order": {"agree": 1, "disagree": 0, "too_close_to_tell": 2}, "mean_difference": 0.104, "mean_absolute_difference_as_percent_of_the_mean_size": 23.8, "mean_absolute_difference_in_changes_between_members_as_percent_of_their_mean_size": null}, "PBEsol against r²SCAN+rVV10": {"on_each_member's_sign": {"agree": 3, "disagree": 0}, "on_each_pair's_order": {"agree": 0, "disagree": 0, "too_close_to_tell": 3}, "mean_difference": -0.082, "mean_absolute_difference_as_percent_of_the_mean_size": 18.7, "mean_absolute_difference_in_changes_between_members_as_percent_of_their_mean_size": null}, "LDA against r²SCAN+rVV10": {"on_each_member's_sign": {"agree": 2, "disagree": 0, "too_close_to_tell": 1}, "on_each_pair's_order": {"agree": 1, "disagree": 0, "too_close_to_tell": 2}, "mean_difference": -0.395, "mean_absolute_difference_as_percent_of_the_mean_size": 90.3, "mean_absolute_difference_in_changes_between_members_as_percent_of_their_mean_size": null}, "one-shot HSE06 against r²SCAN+rVV10": {"on_each_member's_sign": {"agree": 2, "disagree": 0}, "on_each_pair's_order": {"agree": 0, "disagree": 0, "too_close_to_tell": 1}, "mean_difference": 0.24, "mean_absolute_difference_as_percent_of_the_mean_size": 55.8, "mean_absolute_difference_in_changes_between_members_as_percent_of_their_mean_size": null}}}, {"quantity": "the vacuum's level beside the polarisation's negative face, over that beside its positive one, in eV", "methods_and_checks": ["Single points, in VASP unless another code is named, on r²SCAN+rVV10 structures that the learned potential PET-MAD searched, at 0 K with static nuclei. One-shot HSE06 is HSE06's energy and levels on r²SCAN+rVV10's orbitals, without self-consistency. It hasn't been checked against measurements. A search with twice the effort, from another seed, found a lower form, by over 0.02 J/m², in 3 of 34 films with an ending or moved ions that keep their phase. The largest gain was 0.09 J/m², or 8% of their mean surface energy. The records give the forms so found, but a film with no such start may have missed as much."], "members": [{"member": "HfO2", "note": "Its faces have over 11 μC/cm² of uncancelled charge. The relaxation of the film didn't fully settle, and a force of 0.02 eV/Å is left. The gap of the film is closed in r²SCAN+rVV10, so electrons may have moved between its faces or into empty states. Its k-mesh is then too coarse, so its energies and the vacuum's step are unsure, and no band edge is given. A triplet of the film lies 0.65 eV lower in r²SCAN+rVV10. The values are those without spin.", "r²SCAN+rVV10": -0.59, "r²SCAN": -0.58, "PBEsol": -0.48, "LDA": -0.47}, {"member": "ZrO2", "note": "Its faces have over 11 μC/cm² of uncancelled charge. A triplet of the film was tried, and didn't converge.", "r²SCAN+rVV10": 1.09, "r²SCAN": 1.09, "PBEsol": 0.96, "LDA": 0.98}, {"member": "Hf0.5Zr0.5O2", "note": "Its faces have over 11 μC/cm² of uncancelled charge.", "r²SCAN+rVV10": 1.13, "r²SCAN": 1.13, "PBEsol": 1.02, "LDA": 1.02}], "agreement": {"margin": 0.05, "all methods": {"on_each_member's_sign": {"agree": 3, "disagree": 0}, "on_each_pair's_order": {"agree": 2, "disagree": 0, "too_close_to_tell": 1}}, "r²SCAN against r²SCAN+rVV10": {"on_each_member's_sign": {"agree": 3, "disagree": 0}, "on_each_pair's_order": {"agree": 2, "disagree": 0, "too_close_to_tell": 1}, "mean_difference": 0.00333, "mean_absolute_difference_as_percent_of_the_mean_size": 0.4, "mean_absolute_difference_in_changes_between_members_as_percent_of_their_mean_size": 0.6}, "PBEsol against r²SCAN+rVV10": {"on_each_member's_sign": {"agree": 3, "disagree": 0}, "on_each_pair's_order": {"agree": 2, "disagree": 0, "too_close_to_tell": 1}, "mean_difference": -0.0433, "mean_absolute_difference_as_percent_of_the_mean_size": 12.5, "mean_absolute_difference_in_changes_between_members_as_percent_of_their_mean_size": 14.0}, "LDA against r²SCAN+rVV10": {"on_each_member's_sign": {"agree": 3, "disagree": 0}, "on_each_pair's_order": {"agree": 2, "disagree": 0, "too_close_to_tell": 1}, "mean_difference": -0.0333, "mean_absolute_difference_as_percent_of_the_mean_size": 12.1, "mean_absolute_difference_in_changes_between_members_as_percent_of_their_mean_size": 13.4}}}, {"quantity": "the polar shift in the film's middle, as a percentage of the crystal's", "methods_and_checks": ["Single points, in VASP unless another code is named, on r²SCAN+rVV10 structures that the learned potential PET-MAD searched, at 0 K with static nuclei. One-shot HSE06 is HSE06's energy and levels on r²SCAN+rVV10's orbitals, without self-consistency. It hasn't been checked against measurements. A search with twice the effort, from another seed, found a lower form, by over 0.02 J/m², in 3 of 34 films with an ending or moved ions that keep their phase. The largest gain was 0.09 J/m², or 8% of their mean surface energy. The records give the forms so found, but a film with no such start may have missed as much."], "members": [{"member": "HfO2", "note": "Its faces have over 11 μC/cm² of uncancelled charge. The relaxation of the film didn't fully settle, and a force of 0.02 eV/Å is left. The gap of the film is closed in r²SCAN+rVV10, so electrons may have moved between its faces or into empty states. Its k-mesh is then too coarse, so its energies and the vacuum's step are unsure, and no band edge is given. A triplet of the film lies 0.65 eV lower in r²SCAN+rVV10. The values are those without spin.", "r²SCAN+rVV10": 108.0}, {"member": "ZrO2", "note": "Its faces have over 11 μC/cm² of uncancelled charge. A triplet of the film was tried, and didn't converge.", "r²SCAN+rVV10": 69.0}, {"member": "Hf0.5Zr0.5O2", "note": "Its faces have over 11 μC/cm² of uncancelled charge.", "r²SCAN+rVV10": 73.0}]}]}